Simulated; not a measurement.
{"formula": "La4FeGa3O12", "space_group": "P-1", "property": "band gap", "method": {"name": "HSE06, without phonons or spin–orbit coupling", "program": "dft", "known_error": "In our tests on 44 magnetic insulators of 3d metals, HSE06 missed the measured gap, mostly an edge of absorption, by 0.7 eV on average, and was usually too wide."}, "notes": ["Excitations within a partly filled d shell can absorb light far below this gap.", "The remaining notes are on the crystal's structure and ground state.", "r²SCAN+U can choose the wrong magnetic order, or give one to a crystal that really has none."], "values": {"band_gap_eV": 3.78, "gap_type": null, "least_direct_gap_eV": null, "sizes_of_the_largest_moments_within_atomic_spheres_μB": {"Fe": 4.02}}, "structure": {"cell": {"a": 5.519, "b": 5.515, "c": 9.541, "alpha": 106.86, "beta": 90.21, "gamma": 119.52}, "sites": [["La", "2i", 0.1193, 0.2448, 0.3759], ["La", "2i", 0.3825, 0.7573, 0.1259], ["Fe", "1a", 0, 0, 0], ["Ga", "1f", 0.5, 0, 0.5], ["Ga", "2i", 0.2488, 0.4986, 0.7489], ["O", "2i", 0.0483, 0.6701, 0.8729], ["O", "2i", 0.1469, 0.2095, 0.8524], ["O", "2i", 0.1056, 0.7917, 0.396], ["O", "2i", 0.3544, 0.7899, 0.6447], ["O", "2i", 0.4005, 0.2115, 0.1054], ["O", "2i", 0.4497, 0.3245, 0.6243]], "relaxed_in": "r²SCAN+U (U = 2.5 eV on Fe)", "starting_structure": "a calculated one from the Materials Project"}, "ground_state": {"method": "r²SCAN+U", "program": "dft", "energy_above_hull_meV_per_atom": 8, "band_gap_eV": 2.73, "magnetic_order": "antiferromagnetic"}, "notes_on_the_results": {"notes": ["Whether the gap is direct is left open, since the calculated cell, of 40 atoms, is nearly 4 copies of a smaller one, whose bands it folds together."]}, "run_times": {"this_property": ["HSE06 single point with band energies (40 atoms, 16 k-points, bands at 4 k-points, spin-polarised): 68 s on 32 vCPUs (AMD EPYC)."]}}